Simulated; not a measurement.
{"film": "hydrogenated amorphous carbon (a-C:H) with 36% H", "guest": "Au", "charge": "0", "method": "Plane-wave PAW DFT in our DFT code, at Γ, in fixed periodic cells with one added atom of the guest. Many starts were proposed by a learned potential, and r²SCAN found every structure here, with a cutoff of 330 eV, coarse grids and a held total spin. Energies are single points at those structures, with a free spin and the program's search for lower electronic states, in r²SCAN, r²SCAN+rVV10 and PBEsol at 570 eV, and in HSE06 and DD-PBE0 at 510 eV. (The cutoffs are smooth, and the program's warnings quote their upper ends, 10% higher.) Another method may prefer another site, spin or path than r²SCAN's. DD-PBE0 is PBE0 with 1/ε∞ of exact exchange, here 0.27. A full shell with a wide gap was tested for a magnetic state only in r²SCAN. There is no spin–orbit coupling, and no thermal or zero-point term. A cell's highest filled and lowest empty Kohn–Sham levels are given where they lie at the guest, shifted for its images, which can put them outside the gap.", "cells": "The film is modelled by 5 periodic cells, with no surface, which were chosen from 12 for a low energy and a wide gap. Each was built from chosen groups, with no dangling bond, by Wooten, Winer and Weaire's bond switching on our own rough springs, at a chosen 1.75 g/cm³, so its chemistry is assumed, and a deposited film has more defects. The learned potential PET-MAD-S 1.6 then relaxed each, with or without a brief anneal, and kept whichever of 20 or more local disturbances lowered it, and r²SCAN+rVV10 relaxed it to zero stress. This record uses 2 of them.", "check_against_measurements": "This film and charge haven't been checked. In the method's main check, which it missed, singly charged ions' barriers in SiO₂ and As₂Se₃ were about a quarter too low. Six looser comparisons were from 56% too low to 31% too high, and four disputed or doubtful measurements were missed by factors of 2 to 9.", "known_errors": "Cells' barriers scatter by a median 21% of their mean. A missed chain leaves a barrier too high, and a missed site too low. Searched twice as hard from another seed, 11 barriers under 2.8 eV moved by a mean of 7% (37% at worst). Higher ones are usually too high: 11 moved by a mean of 12% (39% at worst), mostly downwards. The RPA, at r²SCAN's structures, differed from 113 full shells' barriers by a mean of 4%, and VASP's r²SCAN from 14 barriers by 1%. In cells four times as large, 9 barriers at charge +1 moved by a mean of 1.4%, and 3 other saddles weren't found again. Real films have rarer and deeper traps, and other defects, than a few small cells do.", "film_alone": {"atoms_in_a_cell": {"C": 96, "H": 54}, "density_g_per_cm3": 1.75, "r²SCAN_permittivity_at_Γ_as_a_median_of_three_cells": {"static": 3.82, "optical": 3.73}, "gap_at_Γ_eV": {"r²SCAN": 2.42, "r²SCAN+rVV10": 2.41, "PBEsol": 2.22, "HSE06": 3.15, "DD-PBE0": 4.03}}, "definitions": "A cell's barrier is the highest top on the lowest chain of hops found that takes the guest from its lowest site to a site at least 10 Å away, and counts from the lowest site. The search, in r²SCAN, pulled the guest from the low sites in many directions, ran elastic bands between some of them, converged the saddles that mattered, and relaxed to both sides of each. The other methods were run only at the first site and r²SCAN's one or two highest tops, so they can miss their own highest. It's that atom's own barrier, with no field and no other defect. The charge is the whole cell's, and the barrier has no correction for its images. The film's strain energy is that of its atoms as they stand, with the guest taken away, over the untouched film. Its lasting change compares the last site with the first, each emptied and relaxed. Two of the film's atoms count as bonded up to 0.33 Å over their covalent radii's sum, unless both are Si, Ge, B or P and they share two or more N, O or C neighbours. A bond is listed as broken or made only if their distance also changes by over 0.5 Å, and a metal's contacts with metals, Si or Ge aren't listed.", "this_charge's_mean_energy_over_the_stablest_at_mid-gap_eV": {"r²SCAN": 0.0, "HSE06": 0.0}, "methods_spread_percent_of_r²SCAN's": 11, "methods_agree_on_the_cells'_order": true, "by_cell": {"cell 1": {"search": "180 pulls and 20 bands met 72 sites and 14 converged saddles, in 8,001 force calls, of which the last 4,001 gained little or nothing.", "r²SCAN": {"lowest_site": {"film's_bonds_changed": {"broken": {"C–C": 1}}, "neighbours_Å": "C 2.06, C 2.39, C 2.42", "guest's_Bader_charge_e": 0.1, "cell's_moment_μB": 1.0, "guest's_Hirshfeld_moment_μB": 0.03, "film's_strain_energy_eV": 2.24, "atoms_within_3.6_Å_of_the_guest_xyz": "C -0.61 1.54 -1.21; C 0.35 -2.06 1.16; C -0.28 -1.24 2.06; H 2.36 -0.66 0.12; H -1.70 1.46 -1.15; H -0.35 1.26 -2.23; H -0.17 -2.58 0.38; H -1.92 1.10 1.41; C -1.65 -0.86 2.26; H 1.36 2.40 1.22; H -0.02 -0.90 -2.92; C -2.27 0.31 2.06; C 2.24 1.77 1.22; C 2.14 0.72 2.12; C -0.20 2.95 -0.95; C 1.00 0.61 2.91; C 2.81 -1.34 0.86; C 1.79 -2.31 1.52; H 0.28 1.41 3.03; C 0.67 -0.81 3.23; H 2.95 1.73 -0.78"}, "highest_top": {"distance_from_the_lowest_site_Å": 2.2, "film's_bonds_changed_since_then": "none", "neighbours_Å": "C 2.38", "guest's_Bader_charge_e": -0.13, "cell's_moment_μB": 1.0, "guest's_Hirshfeld_moment_μB": 0.39, "film's_strain_energy_eV": 1.04}, "hops": [{"top_eV": 0.74, "neighbours_at_the_top_Å": "C 2.00, C 2.61, C 2.64", "next_site_eV": 0.45, "neighbours_there_Å": "C 2.04, H 2.11, H 2.20", "guest_moves_Å": 2.6, "film's_largest_move_Å": 2.5, "lesser_sites_passed": 1}, {"top_eV": 1.61, "neighbours_at_the_top_Å": "C 2.38", "next_site_eV": 0.34, "neighbours_there_Å": "C 2.23", "guest_moves_Å": 1.5, "film's_largest_move_Å": 1.2}, {"top_eV": 1.08, "neighbours_at_the_top_Å": "H 1.98", "next_site_eV": 0.35, "neighbours_there_Å": "C 2.16, C 2.18, C 2.23", "guest_moves_Å": 3.5, "film's_largest_move_Å": 0.2}, {"top_eV": 1.44, "neighbours_at_the_top_Å": "H 2.06, C 2.11, H 2.18, H 2.22", "next_site_eV": 0.77, "neighbours_there_Å": "H 2.17, H 2.26, C 2.37, C 2.42", "guest_moves_Å": 4.2, "film's_largest_move_Å": 0.2, "lesser_sites_passed": 1}, {"top_eV": 1.18, "neighbours_at_the_top_Å": "H 1.94, H 2.16, H 2.19", "next_site_eV": 0.88, "neighbours_there_Å": "C 2.11, H 2.23", "guest_moves_Å": 2.6, "film's_largest_move_Å": 0.9}], "film's_bonds_changed_at_the_end": {"made": {"C–C": 1}}, "lasting_change_in_the_film_eV": 0.0}}, "cell 2": {"search": "143 pulls and 7 bands met 56 sites and 10 converged saddles, in 5,467 force calls, of which the last 4,088 gained little or nothing.", "r²SCAN": {"lowest_site": {"film's_bonds_changed": {"broken": {"C–H": 1}}, "neighbours_Å": "H 1.59, C 2.21, C 2.38", "guest's_Bader_charge_e": 0.06, "cell's_moment_μB": 1.0, "guest's_Hirshfeld_moment_μB": 0.03, "film's_strain_energy_eV": 2.87, "atoms_within_3.6_Å_of_the_guest_xyz": "H 0.93 -0.05 1.29; C -1.82 -0.28 -1.22; H 1.90 0.33 -1.38; C -0.91 0.00 -2.20; H -0.34 2.10 1.80; H 1.28 -1.93 -1.72; C -1.95 -2.15 0.42; C -0.40 2.82 0.98; C -2.39 -1.64 -0.93; C 2.01 -0.06 -2.39; H -1.16 -2.89 0.38; C -2.88 0.78 -1.07; C -0.24 -1.13 -2.98; C 1.24 -1.33 -2.64; C -2.26 -1.68 1.72; H -0.27 2.08 -2.54; C -1.15 1.45 -2.75; C -3.29 1.03 0.35"}, "highest_top": {"distance_from_the_lowest_site_Å": 7.6, "film's_bonds_changed_since_then": "none", "neighbours_Å": "H 1.55, H 1.80, H 1.98, H 2.09", "guest's_Bader_charge_e": 0.01, "cell's_moment_μB": 1.0, "guest's_Hirshfeld_moment_μB": 0.01, "film's_strain_energy_eV": 3.33, "atoms_within_3.6_Å_of_the_guest_xyz": "H 1.47 0.32 -0.38; H -1.54 -0.22 0.89; H 0.55 -1.75 0.74; H -1.01 1.31 -1.27; H 1.02 1.69 -1.40; C -2.32 -0.93 0.42; H 2.49 -0.82 0.52; C -2.49 -0.81 -1.10; H 1.36 2.42 0.96; C -1.21 2.37 -1.49; C 0.92 -2.69 1.16; H -0.97 3.02 0.62; C -2.08 -2.38 0.92; H -2.48 1.46 1.60; H 2.94 1.28 -0.85; H 0.07 0.77 -3.28; C 1.07 2.71 -1.77; C -2.16 -1.95 -1.79; C -0.74 3.35 -0.39; H 0.86 -2.59 2.25; C 3.13 -1.69 0.45"}, "hops": [{"top_eV": 0.39, "neighbours_at_the_top_Å": "H 1.57, C 2.46, C 2.62", "next_site_eV": 0.09, "neighbours_there_Å": "H 1.57, C 2.43, C 2.51", "guest_moves_Å": 4.8, "film's_largest_move_Å": 3.2, "lesser_sites_passed": 3}, {"neighbours_at_the_top_Å": "H 1.55, H 1.80, H 1.98, H 2.09", "next_site_eV": 0.19, "neighbours_there_Å": "H 1.60, H 2.12, C 2.16, C 2.32", "guest_moves_Å": 5.2, "film's_largest_move_Å": 4.3, "lesser_sites_passed": 1}, {"top_eV": 1.86, "neighbours_at_the_top_Å": "H 1.57, C 2.08, C 2.19", "next_site_eV": 0.1, "neighbours_there_Å": "H 1.60, C 2.21, C 2.33", "guest_moves_Å": 2.7, "film's_largest_move_Å": 4.9}], "film's_bonds_changed_at_the_end": "none", "lasting_change_in_the_film_eV": 0.0}}}, "doubts": ["Some of these results are doubtful; see the notes after them."], "notes_on_the_results": {"doubts": ["At the lowest site in cell 2, in r²SCAN, r²SCAN+rVV10, PBEsol, HSE06 and DD-PBE0, much of the spin lies in the film, away from the guest.", "At the lowest site in cell 2, the program questions the state or energy in r²SCAN, r²SCAN+rVV10 and PBEsol (unconfirmed_state).", "At the highest top in cell 2, in PBEsol, a hole lies in the film, or in a new bond between its anions.", "At the highest top in cell 2, in r²SCAN, r²SCAN+rVV10, HSE06 and DD-PBE0, much of the spin lies in the film, away from the guest.", "At the highest top in cell 2, the program questions the state or energy in r²SCAN, r²SCAN+rVV10 and PBEsol (unconfirmed_state).", "In cell 2 the guest leaves the film damaged, so a lower way probably exists, which may be a collective one."]}, "run_times": ["further relaxations at one charge, in r²SCAN at the searches' cutoff, in our DFT code, 2 runs (151 atoms): 99 to 119 s each on one H100.", "a stretch of the search for hops, in r²SCAN at the searches' cutoff, in our DFT code, 2 runs (151 atoms): 808 to 1,301 s each on one H100.", "bands that could complete a lower chain, in r²SCAN at the searches' cutoff, in our DFT code, 2 runs (151 atoms): 69 to 104 s each on one H100.", "single points in r²SCAN, with the search for lower states, in our DFT code, 6 runs (150 to 151 atoms): 212 to 1,096 s each on 8 vCPUs (AMD EPYC 9755).", "single points in r²SCAN, then r²SCAN+rVV10, then PBEsol, with the search for lower states, in our DFT code, 6 runs (151 atoms): 138 to 465 s each on 8 vCPUs (AMD EPYC 9755).", "single points in HSE06, then DD-PBE0, with the search for lower states, in our DFT code, 6 runs (151 atoms): 22 to 53 s each on one H100.", "relaxations of the film with the guest taken out, in r²SCAN at the searches' cutoff, in our DFT code, 2 runs (150 atoms): 185 to 283 s each on 4 vCPUs (AMD EPYC 9755)."]}